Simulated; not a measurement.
{"material": "amorphous Hf₅₂Al₄₈ oxynitride with 50% N", "nominal_atomic_percent": {"Al": 19.93, "Hf": 21.59, "N": 29.24, "O": 29.24}, "how_its_cells_were_made": "The learned potential PET-MAD-S 1.6 cooled 6 melts of about 100 atoms (starting temperature 4000 to 4400 K) at 89 to 97 K/ps, with its pressure corrected to DFT's, to 45% of their starting temperature, and then to 300 K in a few ps. VASP, in r²SCAN+rVV10 without spin, then relaxed each glass's atoms and volume at 0 K. Springs kept the hot anions from pairing. So fast a quench leaves more disorder than a real glass has, and the composition may really crystallise or unmix.", "cell": "Number 3 of 6. One cell's values scatter about the glass's.", "atoms_in_the_cell": {"Al": 20, "Hf": 22, "N": 30, "O": 29}, "structure": {"method": "A learned potential's quench, last relaxed in r²SCAN+rVV10 by our DFT code.", "cubic_cell_side_angstrom": 10.542, "positions_angstrom": {"Al": [[9.74, 2.46, 8.69], [7.7, 2.39, 3.0], [4.03, 2.82, 7.14], [4.38, 0.57, 9.48], [7.9, 8.23, 1.83], [0.76, 3.46, 6.39], [8.14, 3.83, 0.54], [4.19, 6.06, 8.55], [6.46, 7.05, 6.54], [2.31, 2.49, 9.83], [9.46, 6.65, 10.51], [7.5, 5.05, 3.99], [0.39, 8.88, 0.67], [5.29, 7.26, 3.78], [0.61, 9.33, 5.25], [2.08, 1.31, 5.15], [10.41, 1.49, 0.47], [9.58, 0.04, 2.77], [10.44, 6.67, 3.07], [0.41, 4.79, 9.48]], "Hf": [[2.51, 8.51, 3.21], [2.12, 1.25, 2.36], [1.38, 0.12, 8.1], [6.83, 0.66, 7.57], [5.51, 10.09, 2.51], [2.23, 5.8, 0.96], [6.31, 3.64, 8.61], [1.95, 6.67, 5.71], [7.35, 9.38, 4.94], [9.2, 8.76, 7.99], [3.0, 4.19, 3.8], [9.19, 5.3, 6.67], [5.48, 5.88, 1.09], [1.39, 7.55, 8.44], [5.35, 2.02, 4.86], [4.81, 2.83, 1.44], [7.33, 0.65, 0.19], [3.65, 8.73, 0.41], [10.44, 3.65, 3.23], [4.15, 9.64, 6.22], [6.48, 8.42, 9.32], [9.48, 1.35, 5.63]], "N": [[3.88, 4.75, 1.84], [1.91, 8.0, 1.36], [0.73, 6.48, 10.02], [6.77, 8.46, 3.24], [3.44, 1.72, 0.5], [9.28, 1.69, 3.51], [2.13, 9.14, 6.61], [10.46, 4.05, 7.93], [4.07, 6.79, 10.29], [4.0, 2.36, 3.24], [1.13, 5.28, 2.61], [7.54, 8.52, 6.76], [2.87, 6.57, 7.49], [9.61, 7.59, 1.57], [5.16, 9.97, 7.92], [5.49, 9.81, 0.2], [7.82, 10.0, 9.11], [5.36, 10.4, 4.55], [8.74, 2.19, 10.39], [1.74, 10.39, 4.08], [0.35, 0.02, 1.48], [0.71, 1.65, 9.41], [6.42, 1.47, 2.04], [0.31, 9.21, 9.28], [10.45, 6.98, 7.1], [1.56, 2.65, 3.95], [5.82, 2.38, 6.99], [6.33, 4.22, 0.21], [0.94, 1.67, 6.52], [0.83, 7.77, 4.26]], "O": [[3.25, 1.82, 8.43], [3.41, 6.68, 4.23], [9.71, 3.53, 5.46], [4.46, 7.94, 2.33], [2.91, 9.9, 9.49], [1.53, 4.77, 5.5], [8.21, 10.0, 1.65], [0.65, 2.64, 1.55], [5.29, 7.87, 5.49], [9.36, 9.74, 4.34], [3.98, 3.67, 5.55], [7.32, 5.8, 5.65], [8.43, 7.36, 9.25], [7.48, 0.77, 5.59], [8.67, 1.77, 7.52], [6.85, 7.41, 0.63], [7.83, 4.68, 7.98], [10.16, 10.07, 6.66], [5.77, 6.78, 8.13], [8.36, 3.9, 2.28], [9.38, 4.89, 10.46], [3.47, 10.12, 2.14], [3.64, 1.18, 5.98], [6.86, 3.34, 4.25], [1.96, 4.2, 10.11], [4.45, 4.3, 8.31], [6.17, 5.84, 3.11], [6.0, 1.66, 9.47], [9.25, 5.6, 3.95]]}}, "density": {"method": "The volume that VASP's r²SCAN+rVV10 gave after the learned potential's quench.", "known_error": "It was 4% from the measured density (root mean square) in 45 oxide glasses and dense films.", "g_per_cm3": 7.58}, "thermal_conductivity": {"method": "Calculated by the harmonic theory of Allen and Feldman, in r²SCAN+rVV10 without spin, by our plane-wave PAW DFT code. That relaxed the cell's atoms again at its volume, to 0.003 eV/Å, and found its force constants by perturbation theory, at 500 eV and Γ. They were interpolated to 4×4×4 wavevectors, with the long-ranged forces of the Born charges. A mode's diffusivity sums its couplings to the others by the heat flux, and we gave that sum's delta function a Gaussian's standard deviation of 1.3 meV, which is four spacings of the lower half of the modes. The modes have Bose–Einstein statistics, and the structure is frozen at every temperature. Anharmonicity, the long free paths of sound waves, any electrons' heat and a film's interfaces are left out.", "known_error": "It usually reads low, and it failed its check on films. For about 55 bulk oxide glasses at room temperature, it gave a median 0.8 of the measured value, and 0.65 to 1.1 for eight in ten. About a quarter of those were measured as diffusivities, which we multiplied by our own heat capacities. For 19 oxide and nitride films the median was 0.8 too, but that range was 0.5 to 1.6, and it predicted the changes between one laboratory's films no better than assuming none. In–Zn and In–Ga–Zn oxides read 0.45 to 0.75, and no oxide of Hf or Zr could be checked. Other temperatures are nearly unchecked, and the cold values can be much lower still, as Si₃N₄'s was at 100 K.", "at_300_k_w_per_m_k": 0.817, "along_x_y_and_z_at_300_k_w_per_m_k": [0.768, 0.829, 0.855], "by_temperature_w_per_m_k": {"100 K": 0.337, "150 K": 0.501, "200 K": 0.635, "250 K": 0.739, "300 K": 0.817, "400 K": 0.919, "500 K": 0.977, "600 K": 1.01}}, "dielectric_response": {"method": "Perturbation theory in r²SCAN+rVV10 by our DFT code, on a shifted 2×2×2 mesh, with the ions' part from the harmonic modes at Γ. One soft mode can dominate that part in a cell.", "known_error": "These weren't themselves checked against measurements. In 356 oxide cells both constants were a median 2% above those of a method in VASP, whose static constant erred by about 25% against measured oxides. That one was 1.6 to 1.8 times too high for five of nine films with much La or Zr, and only 0.4 to 0.6 of the four highest measured constants, those of Nb₂O₅, SrTa₂O₆, LaLuO₃ and a bismuth borate.", "electronic_dielectric_constant": 5.21, "static_dielectric_constant": 20.3, "mean_born_charges_e": {"Al": 2.89, "Hf": 4.67, "N": -3.01, "O": -2.42}}, "run_times": ["r²SCAN+rVV10 relaxation, perturbation theory with a field and Allen–Feldman sums in our DFT code (101 atoms): 703 s on 16 vCPUs (AMD EPYC)."]}